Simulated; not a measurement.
{"formula": "Pb2(BO3)Br", "space_group": "P321", "property": "point defect", "of": {"defect": "interstitial O"}, "method": {"name": "r²SCAN supercell at one k-point, searched from several starting structures in PBEsol, corrected for its size, and set against HSE06's band edges", "program": "VASP 6.6.1, with our DFT code for the band edges and the permittivity, and pydefect 0.10.1 for the correction", "known_error": "This sort of defect wasn't checked systematically, but donors' levels deeper than 0.1 eV were 0.4 eV from measured ones on average, and anion vacancies' 0.6 eV, and localised holes were up to 0.8 eV too deep; formation energies were 0.5 eV off for Schottky and Frenkel pairs, nearly all in halides, and a like calculation of neutral oxygen vacancies was 0.8 eV off."}, "notes": ["Charges from 0 to −2 were calculated, in a supercell of 56 atoms whose images lie 10.0 Å apart. There, at one mean-value k-point, away from Γ, VASP relaxed seven defect structures with PBEsol, and then, with r²SCAN, the best at each charge that the defect held. A relaxation stops, often at its first step in the second functional, once it is predicted to gain under 4 meV more in the first or 8 meV in the second, and that gain is counted. One that runs out of steps may have up to 50 meV left. The size correction (after Kumagai and Oba) uses a static permittivity of 10.9 to 14.5 by axis.", "The remaining notes are on the crystal's structure and ground state.", "The gap in r²SCAN is typically 20 to 30% too narrow, by our tests.", "With spin–orbit coupling a gap in r²SCAN is usually too narrow, so it needn't be nearer the real one than the gap without."], "caution": "Some of these results are doubtful; see the notes after them.", "structure": {"cell": {"a": 4.99, "c": 6.79}, "sites": [["Pb", "2d", "1/3", "2/3", 0.21], ["B", "1a", 0, 0, 0], ["O", "3e", 0.7238, 0, 0], ["Br", "1b", 0, 0, 0.5]], "relaxed_in": "r²SCAN", "starting_structure": "a calculated one from the Open Quantum Materials Database"}, "values": {"host_band_gap_eV": 4.29, "stable_charges": [0, -1, -2], "further_charges_may_be_stable": true, "transition_levels": [{"charges": "0/-1", "above_valence_band_eV": 1.21, "below_conduction_band_eV": 3.07}, {"charges": "-1/-2", "above_valence_band_eV": 1.38, "below_conduction_band_eV": 2.91, "kind": "hole localised at the defect"}], "formation_energy_with_fermi_level_at_valence_band_top_eV": {"0": 2.63, "-1": 3.85, "-2": 5.23}, "formation_energy_with_fermi_level_in_mid_gap_eV": 0.94, "growth_for_these_energies": {"favours_the_defect": "most", "chemical_potentials_from_elements_at_0_K_eV": {"O": -1.1}, "in_equilibrium_with": ["O₂ gas at 1000 K and 1 bar"]}, "opposite_growth": {"chemical_potentials_from_elements_at_0_K_eV": {"O": -2.87}, "in_equilibrium_with": ["elemental Pb", "solid Pb₂B₅O₉Br from the Materials Project", "solid PbBr₂ from the Materials Project"], "adds_to_formation_energy_eV": 1.77}, "unpaired_electrons": {"0": 0, "-1": 1, "-2": 0}, "capture_of_a_carrier": {"charge_before": -1, "captures": "electron", "zero_phonon_line_eV": 2.9, "relaxation_energy_eV": 1.59, "mean_phonon_energy_meV": 41, "huang_rhys_factor": null, "classical_barrier_to_nonradiative_capture_eV": 0.27, "emission_peak_if_radiative_eV": 1.31, "emission_width_at_300_K_eV": 0.74}}, "ground_state": {"method": "r²SCAN", "program": "our DFT code", "energy_above_hull_meV_per_atom": 0, "magnetic_order": "none"}, "notes_on_the_results": {"notes": ["Aligned by the mean electrostatic potential, HSE06's valence-band top lies 0.37 eV below r²SCAN's, and its conduction-band bottom 0.21 eV above r²SCAN's, whose gap is 3.70 eV with the supercell's settings. These values leave out spin–orbit coupling, which narrows the ground state's gap by 0.37 eV. Unless it is said below, a deep level stays put while those edges move, so its depth changes by that edge's shift.", "At the level (−1/−2) the hole is localised on a single O (one with 4 Pb neighbours). Its energy is taken from the orbital that it empties, in the distorted cell with that orbital filled, since r²SCAN would spread it out, and moves with the valence-band top from r²SCAN to HSE06.", "At a charge of −2, it has 4 Pb at 2.34 to 2.42 Å and 3 O at 2.74 Å, and 3 O atoms have moved 0.7 Å away from it. At a charge of 0, it has 1 O at 1.48 Å. At a charge of −1 the defect has the localised hole. 67% of its orbital is on one O, with 22% on another O nearby. The first O's 4 bonds to Pb, of 2.34 to 2.42 Å, lengthen by between 0.00 and 0.91 Å. The O moves 0.49 Å relative to those neighbours.", "From its element at 0 K, whatever else that would form, it costs 1.10 eV less.", "At a charge of −1 the defect can capture an electron from the conduction-band bottom, which frees 2.90 eV. The atoms then move, by 10.4 amu^½ Å in mass-weighted distance, and give 1.59 eV to phonons, so the emission peaks at 1.31 eV. Of that relaxation, 0.31 eV is the correction for the cell's size, mostly for the ions' polarisation beyond it. The motion and its forces are only those within the cell. By the forces that set off that motion, the phonons' mean energy is 41 meV, and so the Huang–Rhys factor is 39. That makes the band 0.60 eV wide at half its height in the cold, and 0.74 eV at 300 K. The two states' parabolas cross 0.27 eV up, which is the classical barrier to capture without light. Any error in HSE06's gap passes into these energies. Stiff modes rule the phonons' mean energy, and far softer ones the atoms' motion, so that Huang–Rhys factor can't be trusted. The electron is taken from its band's edge, though by this method it first traps itself in this crystal, by 0.35 eV, which would lower the zero-phonon line by as much. In our tests in GaN, this method's emission peaks were 0.15 to 0.9 eV too low.", "No run was made at a positive charge, since the search stops where PBEsol shows no level of the defect's own for more holes, so such a state isn't ruled out.", "By this method a hole also traps itself in the perfect crystal, by 0.38 eV, so no more than the rest of its depth binds it to the defect.", "Br₂ and O₂ are taken as no richer than at 1000 K and 1 bar, and all else is at 0 K. With the Fermi level less than 1.67 eV below the conduction-band bottom its energy is below zero, so it would form until it had pushed the Fermi level back.", "The charge −1 is stable by only 0.08 eV, which is within this method's error, so it may not be stable at all. Only its likeliest places were calculated, so a lower one may have been missed. Only the nearest neighbours are listed, so longer bonds may be left out. In such a compound of Pb, HSE06's gap may be too wide as well as too narrow, and the levels' depths err with it. The edges' error also passes into the formation energies of charged states, and of those with a shallow or localised carrier."]}, "run_times": {"this_property": ["Our DFT code, r²SCAN single point, 2 runs (7 atoms): 6 s (100 k-points) and 17 s (288 k-points) on 4 vCPUs.", "Our DFT code, HSE06 single point with band energies (7 atoms, 36 k-points, bands at 1 k-point): 14 s on 16 vCPUs (AMD EPYC).", "Our DFT code, r²SCAN single point with band energies (7 atoms, 144 k-points, bands at 4 k-points): 11 s on 4 vCPUs (Intel Xeon).", "Our DFT code, r²SCAN DFPT Γ-point phonons, permittivity and Born charges with their ground state (7 atoms, 100 k-points, further k-points of its own for the field's response): 33 s on 16 vCPUs (Intel Xeon).", "pydefect, finite-size charge corrections, 15 runs: 2 to 5 s each on 4 vCPUs, summing to 51 s.", "Its runs, timed or not, include those on the perfect crystal, and any on an element, but not those behind its hull of competing phases."]}}